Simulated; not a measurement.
{"formula": "Ag2ZnSnTe4", "space_group": "I-4", "property": "surface energy and band edges", "of": {"face": "(1 0 1)", "terminations": ["Te, with Zn at 0.69 Å, Te at 1.39 Å and Sn at 2.11 Å beneath it as cut", "Ag, with Te at 0.63 Å beneath it as cut"]}, "method": {"name": "r²SCAN+rVV10 on a slab", "program": "dft"}, "notes": ["The cut breaks 6.7 Ag–Te (2.76 to 2.78 Å) and 2.2 Zn–Te (2.63 Å) bonds per nm², for the two new faces together.", "The slab's two sides differ, so its energy and stress are their means, and any pair of numbers is in the order of the terminations.", "The slab is bare and stoichiometric. A learned potential (PET-OMat) chose its cut.", "The values leave out spin–orbit coupling.", "The remaining notes are on the crystal's structure and ground state.", "The ground state's two gaps alone don't show whether spin–orbit coupling has inverted the bands.", "r²SCAN+rVV10 puts Cu's and Ag's filled d levels too high, so such a compound's gap is typically 0.6 to 1.1 eV too narrow, and can close.", "With spin–orbit coupling a gap in r²SCAN+rVV10 is usually too narrow, unless the bands are inverted, so it needn't be nearer the real one than the gap without."], "caution": "Some of these results are doubtful; see the notes after them.", "values": {"mean_surface_energy_J_per_m2": null, "ionisation_energy_eV": null, "electron_affinity_eV": null}, "structure": {"cell": {"a": 6.388, "c": 12.38}, "sites": [["Ag", "2a", 0, 0, 0], ["Ag", "2c", 0, 0.5, 0.25], ["Zn", "2b", 0, 0, 0.5], ["Sn", "2d", 0, 0.5, 0.75], ["Te", "8g", 0.241, 0.2419, 0.3806]], "relaxed_in": "r²SCAN+rVV10", "starting_structure": "a calculated one, made by putting other elements into a structure from the Materials Project or the Crystallography Open Database and relaxing it with the learned potential PET-OMat", "slab": {"atoms": 32, "thickness_A": 22.7, "surface_cell": {"a": 6.39, "b": 7.66, "gamma": 114.6}}}, "ground_state": {"method": "r²SCAN+rVV10", "program": "dft", "energy_above_hull_meV_per_atom": 18, "magnetic_order": "none"}, "notes_on_the_results": {"notes": ["As cut, the slab seems to have an electric field inside, from a polar cut or from charge that passes between its sides, and it wasn't relaxed. Another termination of this face needn't have one. Such a field tilts a slab's levels, and makes its energy depend on its thickness. So its figures are unreliable, and none is given as a value."], "on_the_method": {"known_error": "None applies, since it gives no value."}}, "run_times": {"this_property": ["The learned potential PET-OMat, first guess at the structure, which DFT may not use (8 atoms): 8 s on 4 vCPUs (Intel Xeon).", "The learned potential PET-OMat, screening and relaxations of candidate slabs, 4 runs (at most 128 atoms): from 38 s (1 face) to 6.0 min (14 faces) on 16 vCPUs, summing to 9.6 min.", "r²SCAN+rVV10 single point, 33 runs: from 25 s (24 atoms, 9 k-points, cell with vacuum) to 7.6 min (80 atoms, 24 k-points, cell with vacuum) on 16 vCPUs, summing to 69 min.", "r²SCAN+rVV10 single point, 5 runs (8 atoms): from 32 s (128 k-points) to 5.0 min (891 k-points) on 4 vCPUs, summing to 7.6 min.", "r²SCAN+rVV10 relaxation in a fixed cell (24 atoms, 9 k-points, cell with vacuum, 10 steps): 4.3 min on 4 vCPUs (Intel Xeon 6975P-C).", "r²SCAN+rVV10 relaxation in a fixed cell, 4 runs (cell with vacuum): from 60 s (24 atoms, 25 k-points, 5 steps) to 2.5 min (40 atoms, 25 k-points, 5 steps) on 16 vCPUs (AMD EPYC), summing to 7.5 min.", "HSE06 single point with band energies (8 atoms, 75 k-points, bands at 1 k-point): 34 s on 16 vCPUs (AMD EPYC).", "HSE06 single point, 2 runs: 99 s (8 atoms, 75 k-points) and 17 min (24 atoms, 9 k-points, cell with vacuum) on 16 vCPUs (AMD EPYC).", "HSE06 single point (48 atoms, 4 k-points, cell with vacuum): 53 min on 32 vCPUs (AMD EPYC).", "r²SCAN+rVV10 single point with band energies (8 atoms, 75 k-points, bands at 1 k-point): 11 s on 4 vCPUs (AMD EPYC).", "r²SCAN+rVV10 single point with band energies (64 atoms, 16 k-points, bands at 14 k-points, cell with vacuum): 2.5 min on 16 vCPUs (AMD EPYC).", "Together these used 58 vCPU-hours.", "These runs were for 8 cuts of its faces together."]}}